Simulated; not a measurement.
{"formula": "VB2", "space_group": "P6/mmm", "property": "relaxed structure and ground state", "method": {"name": "PBE", "program": "dft", "in_general": "The crystal is relaxed with density functional theory in a plane-wave PAW code, using PBE, a GGA functional, with spin. DFT starts from a learned potential's guess (PET-MAD or PET-OMat) where that lies near the starting structure, and from the starting structure too where the guess goes far. A few collinear magnetic orders are tried wherever a moment survives, and the relaxation keeps the starting symmetry unless such an order lowers it. All this is at 0 K, for perfectly ordered crystals, without zero-point energy, spin–orbit coupling, a Hubbard U or long-range dispersion forces."}, "values": {"volume_Å3_per_atom": 7.84, "density_g_per_cm3": 5.12, "formation_energy_eV_per_atom": -0.745, "band_gap_eV": 0.0, "magnetic_order": "none"}, "structure": {"cell": {"a": 2.996, "c": 3.026}, "sites": [["V", "1a", 0, 0, 0], ["B", "2d", "1/3", "2/3", 0.5]], "relaxed_in": "PBE", "starting_structure": "a measured one from the Crystallography Open Database", "before_relaxation": {"space_group": "P6/mmm", "cell": {"a": 2.998, "c": 3.056}, "sites": [["V", "1a", 0, 0, 0], ["B", "2d", "1/3", "2/3", 0.5]]}}, "measured": ["Measured at 295 K: a = 2.998 Å and c = 3.056 Å (Terlan et al., Acta Crystallographica B, 2015; COD 2107290). The relaxed volume is 1.1% smaller."], "notes_on_the_results": {"notes": ["Relaxed VB₂: space group P6/mmm, 3 atoms in the primitive cell, 7.84 Å³ per atom, 5.12 g/cm³", "Neighbours: V has 12 B at 2.30 Å and 8 V (6 at 3.00 and 2 at 3.03 Å). B has 3 B at 1.73 Å and 6 V at 2.30 Å.", "Formation energy: −0.745 eV per atom, from bcc V (space group Im-3m) and α-rhombohedral B (space group R-3m).", "Magnetism: no moments. No lower state came from starting with parallel or opposed spins.", "Band gap (PBE): none, so it is a metal. The density of states at the Fermi level, averaged over about 0.1 eV, is 0.42 per eV per atom."]}, "run_times": {"this_calculation": ["PBE single point, 8 runs: from 1 s (3 atoms, 12×12×12 k-mesh, light settings) to 4 s (6 atoms, 864 k-points, spin-polarised, light settings) on 4 vCPUs (AMD EPYC), summing to 21 s.", "PBE relaxation, 2 runs (3 atoms): 4 s (1,764 k-points, 5 steps) and 8 s (22×22×22 k-mesh, 4 steps) on 4 vCPUs (AMD EPYC).", "PBE single point with band energies (3 atoms, 13×13×13 k-mesh, bands at 632 k-points): 2 s on 4 vCPUs (AMD EPYC).", "Together these used 2.3 vCPU-minutes."]}}